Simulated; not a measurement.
{"formula": "Y4Hf3O12", "space_group": "P-1", "property": "relaxed structure and formation energy", "method": {"name": "r²SCAN", "program": "dft", "known_error": "On oxides and halides in our tests, it missed measured formation enthalpies by 0.07 eV per atom and volumes by 1% on average. Its competing phases and elements may have used any of our builds. Put on one zero, their energies agreed within 0.13 meV per atom in nine of ten, but about one magnetic run in fifty ended in another state."}, "notes": ["A learned potential took the relaxation's first steps, and DFT finished it. No distortion of lower symmetry was looked for, except any that an order of spins or orbitals brings, so the crystal may be unstable against one.", "The values with spin–orbit coupling rest on a further run, with no atom moved. All the others leave it out.", "The hull is built from a list of measured and predicted phases of these elements, in the same method. Most of those were relaxed by a learned potential and then loosely by DFT, which in a few left the potential's cell as it was.", "In our tests the cohesive energies of 22 transition metals missed by 0.4 eV per atom on average, and a compound carries its elements' errors in proportion.", "A label such as Y1 counts that element's sites, in the structure's order.", "The formation energy is relative to hcp Y (ferromagnetic in r²SCAN, unlike the real metal; the moments lower that metal by about 40 meV per Y atom), hcp Hf and O₂ molecules.", "The gap in r²SCAN is typically 20 to 30% too narrow, by our tests."], "structure": {"cell": {"a": 6.336, "b": 6.432, "c": 12.714, "alpha": 99.26, "beta": 99.21, "gamma": 99.31}, "sites": [["Y", "2i", 0.1139, 0.1332, 0.4016], ["Y", "2i", 0.1909, 0.3888, 0.6822], ["Y", "2i", 0.2045, 0.3902, 0.1815], ["Y", "2i", 0.358, 0.6951, 0.9483], ["Hf", "2i", 0.1073, 0.1426, 0.9055], ["Hf", "2i", 0.3525, 0.6708, 0.4476], ["Hf", "2i", 0.4911, 0.9929, 0.7467], ["O", "2i", 0.0647, 0.8337, 0.9622], ["O", "2i", 0.0698, 0.4129, 0.8426], ["O", "2i", 0.0916, 0.8182, 0.4615], ["O", "2i", 0.0952, 0.4338, 0.343], ["O", "2i", 0.1796, 0.0545, 0.7165], ["O", "2i", 0.1851, 0.0328, 0.2039], ["O", "2i", 0.3132, 0.402, 0.028], ["O", "2i", 0.3287, 0.423, 0.534], ["O", "2i", 0.4223, 0.076, 0.9046], ["O", "2i", 0.4263, 0.7005, 0.2944], ["O", "2i", 0.4273, 0.6835, 0.7783], ["O", "2i", 0.476, 0.1161, 0.4106]], "relaxed_in": "r²SCAN", "before_relaxation": {"source": "a guess, made by putting other elements into another crystal's structure, and relaxing or resizing it with learned potentials", "space_group": "P-1", "cell": {"a": 6.335, "b": 6.421, "c": 12.728, "alpha": 99.26, "beta": 99.28, "gamma": 99.32}, "sites": [["Y", "2i", 0.1135, 0.1334, 0.4015], ["Y", "2i", 0.1924, 0.3904, 0.6822], ["Y", "2i", 0.2041, 0.3901, 0.1813], ["Y", "2i", 0.3587, 0.697, 0.9485], ["Hf", "2i", 0.1059, 0.1437, 0.9056], ["Hf", "2i", 0.3528, 0.6723, 0.4481], ["Hf", "2i", 0.4907, 0.9945, 0.7468], ["O", "2i", 0.0638, 0.8331, 0.9621], ["O", "2i", 0.0712, 0.414, 0.8426], ["O", "2i", 0.0913, 0.8181, 0.4616], ["O", "2i", 0.0948, 0.4342, 0.3427], ["O", "2i", 0.1793, 0.0552, 0.7166], ["O", "2i", 0.1852, 0.0312, 0.2033], ["O", "2i", 0.3131, 0.4033, 0.0283], ["O", "2i", 0.3284, 0.4221, 0.5332], ["O", "2i", 0.4209, 0.0752, 0.9048], ["O", "2i", 0.4269, 0.6992, 0.2947], ["O", "2i", 0.4281, 0.6847, 0.7785], ["O", "2i", 0.4758, 0.1141, 0.4103]]}}, "values": {"formation_energy_eV_per_atom": -3.865, "energy_above_hull_meV_per_atom": 10, "cohesive_energy_eV_per_atom": 7.53, "band_gap_eV": 5.05, "gap_is_direct": false, "least_direct_gap_eV": 5.06, "density_g_per_cm3": 7.26, "volume_Å3_per_atom": 13.03, "magnetic_order": "none", "formation_energy_with_spin_orbit_eV_per_atom": -3.863, "band_gap_with_spin_orbit_eV": 5.04, "least_direct_gap_with_spin_orbit_eV": 5.05, "dimensions_of_bonding": 3, "is_polar": false, "nearest_neighbours_Å": {"Hf–O": 2.05, "Y–O": 2.18}, "neighbours": {"Y1, Y2, Y3 and Y4": "7 O at 2.18 to 2.62 Å", "Hf1": "7 O (6 at 2.06 to 2.21 and 1 at 2.51 Å)", "Hf2 and Hf3": "6 O at 2.05 to 2.19 Å", "O1, O8 and O10": "2 Hf at 2.08 to 2.21 Å and 2 Y at 2.21 to 2.56 Å", "O2, O3, O4, O7 and O11": "1 Hf at 2.05 to 2.17 Å and 3 Y at 2.18 to 2.45 Å", "O5": "2 Hf at 2.06 and 2.51 Å and 2 Y at 2.23 and 2.25 Å", "O6": "2 Hf at 2.09 and 2.15 Å and 2 Y at 2.35 and 2.62 Å", "O9": "2 Hf at 2.11 and 2.13 Å and 2 Y at 2.29 and 2.58 Å", "O12": "2 Hf at 2.06 and 2.10 Å and 1 Y at 2.30 Å"}, "shortest_distances_of_other_pairs_Å": {"Hf–Hf": 3.4, "Y–Hf": 3.46, "Y–Y": 3.5}, "lowest_mixture_of_other_formulas": [{"formula": "Y2Hf4O11", "space_group": "Cm", "share_of_atoms": 0.671, "formation_energy_eV_per_atom": -3.852, "structure_is_from": "our own calculations"}, {"formula": "Y2O3", "space_group": "Ia-3", "share_of_atoms": 0.329, "formation_energy_eV_per_atom": -3.871, "structure_is_from": "the Materials Project"}], "energy_above_that_mixture_meV_per_atom": -6}, "notes_on_the_results": {"notes": ["Through its 7 O, Y1 shares edges with 4 Y and 4 Hf, and corners with 1 Y and 3 Hf. Through their 7 O, Y2 to Y4 each share edges with 5 Y and 4 Hf, and corners with 1 Y and 2 Hf. Through its 7 O, Hf1 shares edges with 7 Y and 2 Hf, and corners with 2 Y and 1 Hf. Through its 6 O, Hf2 shares edges with 5 Y and 1 Hf, and corners with 3 Y and 2 Hf (Hf–O–Hf 121 to 140°). Through its 6 O, Hf3 shares edges with 4 Y and 1 Hf, and corners with 4 Y and 3 Hf (Hf–O–Hf 121 to 140°).", "The crystal lies 10 meV per atom above another structure of this formula, one from our own calculations in space group P-1 too but with its atoms arranged differently. That structure has a formation energy of −3.875 eV per atom and 13.1 Å³ per atom, and is listed with 19 atoms in its primitive cell. On its own mesh of k-points, that structure's gap is 5.1 eV in r²SCAN.", "The relaxed crystal is itself among the listed phases, one built by analogy with a form of Lu₄Hf₃O₁₂.", "No moments survive from a start with parallel spins.", "The band gap is indirect, from the zone-boundary point k = (0.5, 0, −0.5) to Γ. The least direct gap lies at Γ. Here k is in the reciprocal axes of the conventional cell."]}, "run_times": {"relaxation_and_ground_state": ["The learned potential PET-MAD, first guess at the structure, which DFT may not use (38 atoms): 16 s on 4 vCPUs (AMD EPYC).", "r²SCAN single point, 3 runs (38 atoms): from 10 s (18 k-points) to 34 s (100 k-points) on 16 vCPUs (AMD EPYC), summing to 65 s.", "r²SCAN relaxation (38 atoms, 24 k-points, 6 steps): 29 s on 16 vCPUs (AMD EPYC).", "r²SCAN single point with band energies, 2 runs (38 atoms, 24 k-points): 22 s (bands at 29 k-points) and 54 s (bands at 108 k-points) on 16 vCPUs (AMD EPYC).", "r²SCAN+SOC single point with band energies (38 atoms, 18 k-points, bands at 11 k-points): 51 s on 16 vCPUs (AMD EPYC).", "Together these used 60 vCPU-minutes."]}}